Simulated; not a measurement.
{"material": "Ba₀.₅Sr₀.₅Zr₀.₂₅Ge₀.₇₅O₃/AgSbO₃ on GdScO₃(001)", "family": "junctions of perovskite oxides", "design": {"substrate": "GdScO3", "face": "001", "first": "Ba0.5Sr0.5Zr0.25Ge0.75O3", "second": "AgSbO3"}, "method": "PAW at 520 eV. Each layer is relaxed in r²SCAN as a strained bulk crystal. Its band edges are those of a dielectric-dependent hybrid, which is PBE0 with its share of exact exchange set once to the inverse of the layer's electronic permittivity in r²SCAN. r²SCAN adds the shifts from a finer k-mesh and from spin–orbit coupling. The potentials at the atoms of an r²SCAN superlattice line up the two layers, whose middles are held while the interfaces relax, and the barriers are the mean of its two interfaces'.", "check_against_measurements": {"summary": "The barrier for holes was compared with five measured junctions (Schafranek et al., 2011; Treske et al., 2015; Baniecki et al., 2017; Kim et al., 2019; Hoffmann et al., 2026), which are too few for a verdict. Two of the five are photoemission values that their authors think 0.3 and 0.4 eV too small, and two more junctions were left out since laboratories disagree. Its mean error was 0.58 eV in a value, more than the measured values' mean size of 0.34 eV, and 0.43 eV in a change between two junctions, which beats predicting no change (0.73 eV) only through one of the five. Two barriers calculated as 1.1 eV were measured as 0.16 and 0.30 eV, and one calculated as −0.54 eV as 0.15 eV. HSE06, which hadn't been chosen beforehand, did better on the same five, with 0.37 eV in a value and 0.16 eV in a change. The barrier for electrons did worse than predicting no change, with a mean error of 1.2 eV on six junctions, whose values were derived from valence offsets and gaps, or from tunnelling fits that their authors call underestimates (Kim et al., 2017 and 2019; Cho et al., 2021). Alloys and the gaps are unchecked.", "properties": {"barrier for holes": {"bar": "missed, with too few cases, an error in a change of 0.43 eV, against a bar of 0.35 and 0.73 for predicting no change, and an error in a value of 0.58 eV, against a bar of 0.17", "least_change_taken_as_resolved": "0.75 eV"}}, "failed": {"barrier for electrons": "an error in a change of 0.83 eV, against a bar of 0.13 and 0.27 for predicting no change"}}, "no_result": "A layer has next to no gap in r²SCAN, so it has no permittivity to set the hybrid by.", "run_times": ["r²SCAN relaxation of a strained layer in the DFT code, 4 runs (20 atoms): 54 to 73 s each on 16 vCPUs (Intel Xeon).", "r²SCAN bands and permittivity of a strained layer in the DFT code (20 atoms): 203 s on 16 vCPUs (Intel Xeon).", "r²SCAN bands and permittivity of a strained layer in the DFT code, with no result: 18 s on 16 vCPUs (Intel Xeon).", "r²SCAN relaxation of the superlattice (120 atoms): 339 s on 16 vCPUs (Intel Xeon)."]}